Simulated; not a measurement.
{"material": "amorphous SiO₂/largely crystalline HfO₂ with an oxide layer of 50% Ba and 50% Sr", "family": "dipole layers between amorphous silica and largely crystalline hafnia", "design": {"dopant": "Ba", "codopant": "Sr", "share": 50}, "added_cations_1e14_per_cm2": {"Ba": 3.63, "Sr": 3.63}, "method": "Learned potentials made this structure. NEP89 quenched the two films, and PET-MAD relaxed them, and then, with every mass set to 25 u, melted the middle of the stack at 5000 K, held it at 3200 K for 4.5 ps, cooled it to 1400 K in 9 ps and then to 100 K, and relaxed it. r²SCAN at 500 eV (PAW, Γ point, dipole correction) then relaxed it for up to 12 steps, towards 0.12 eV/Å. Atoms tagged 0 stayed where the potentials put them, and those tagged 2 moved as one body. The undoped stacks' and crystalline oxides' values were calculated beforehand in the DFT code, with the same PAW files. A threshold shift is the vacuum step of a blank, which is the same stack with a layer of HfO₂, less this stack's.", "check_against_measurements": "This method missed its check: for six elements, differences between mean shifts were 0.32 V off, where 0.25 was allowed and predicting no change gives 0.44. That supports a large change's direction, and not its size. The other quantities are unchecked. No measured shift was compared for Ba. Measured with Sr alone, in other stacks: the most negative of five caps of unknown dose (Kirsch et al., Applied Physics Letters, 2008), whose shifts were 0.25 to 0.6 V in size (Sivasubramani et al., VLSI Symposium 2007).", "limits": "There is no silicon channel, gate metal or fixed charge, and the layer was put at the interface by hand. The potentials have no explicit long-range electrostatics. PET-MAD's energies favour large dipoles more than r²SCAN's do, so it probably exaggerates differences between layers. The slab's free faces can set its gap. The melt's height is fixed by an assumed volume for each oxide, which the added thickness mostly repeats.", "note": "This is one small glass. Its step scatters from glass to glass by 0.6 to 1.2 V, depending on the layer, so only the mean of many is a prediction. A state's shares are as the DFT code divides it among the atoms, and another division would give other shares.", "zero_of_the_shifts": "The blank only adds HfO₂ to HfO₂, which should shift nothing, yet its vacuum step lies 0.26 ± 0.05 V from that of the stack with no layer, for an unknown cause. So the zero of these shifts is unsure by about that much, and those from the blank were mostly more negative than the measured ones.", "threshold_shift_of_all_cells_V": {"mean": -1.174, "standard_error": 0.09, "cells": 127, "mean_from_the_stack_with_no_layer": -0.912}, "r2SCAN": {"vacuum_step_hafnia_less_silica_eV": 0.224, "slab_gap_eV": 3.405, "highest_filled_state_shares": {"Si": 0.0, "O": 0.95, "Hf": 0.04, "Ba": 0.0, "Sr": 0.0}, "lowest_empty_state_shares": {"Si": 0.19, "O": 0.67, "Hf": 0.01, "Ba": 0.1, "Sr": 0.03}, "threshold_shift_V": -1.829, "largest_force_left_eV_per_angstrom": 0.515, "dopants": {"Ba": {"effective_coordination_number": 4.92, "oxygen_bond_angstrom": 2.669, "share_of_its_oxygens_on_Si": 0.47, "share_of_its_oxygens_on_Hf": 0.67}, "Sr": {"effective_coordination_number": 5.61, "oxygen_bond_angstrom": 2.518, "share_of_its_oxygens_on_Si": 0.68, "share_of_its_oxygens_on_Hf": 0.37}}, "Si_O_Si_bridges": 43, "oxygens_on_one_Si": 10, "O_O_bonds": 0}, "structure_from_the_learned_potentials": {"cell_angstrom": [10.5, 10.5, 30.0], "elements": "Si Si O O Si O O Si O Si Si Si O O O O Si Si O O O O Si O O O O O Si O Si O O O O O Si O Si O Si O O O O O O O O O Si O Si Si Si Si O Si O O O O O Si Si O O O O O O Si O Hf O Hf O O O O O O O O O Hf O Hf Hf O O O O O O Hf Hf O Hf Hf O O O O O O Hf Hf O Hf Hf Hf O O Hf O Hf O O Hf O Hf O O Hf Hf O Hf O O O O O O Hf O O O O Hf O Hf O O O O Ba Ba O Sr Ba Sr O O Ba O O Sr O Sr", "tags": "0110000100011010001011010101101001010110101110000001011100011110110101012221211111212112122112121111211222211121222122222222121122211122112211111111111111111111", "positions_angstrom": [[4.136, 7.156, 6.627], [7.069, 1.93, 12.753], [4.39, 2.738, 11.132], [8.192, 3.64, 8.946], [0.783, 10.255, 6.279], [3.46, 0.611, 9.311], [5.888, 6.121, 8.846], [3.857, 6.574, 11.997], [10.328, 5.417, 8.224], [1.398, 2.364, 6.773], [1.23, 7.497, 6.198], [5.982, 9.162, 16.254], [7.678, 7.028, 11.516], [1.045, 3.868, 6.349], [2.142, 8.987, 10.664], [9.166, 0.664, 9.144], [3.33, 0.616, 7.704], [4.938, 7.411, 9.243], [4.793, 6.716, 13.245], [4.761, 0.127, 7.165], [5.838, 0.785, 12.435], [6.088, 4.795, 11.07], [5.347, 4.935, 7.824], [1.078, 2.101, 13.076], [4.253, 4.158, 8.733], [8.198, 1.561, 13.785], [7.31, 9.97, 7.38], [1.241, 6.554, 10.241], [8.902, 8.048, 11.088], [4.71, 5.647, 6.508], [8.586, 3.374, 10.49], [0.608, 2.029, 8.154], [0.932, 1.259, 5.644], [0.975, 0.64, 10.396], [3.703, 7.352, 8.186], [3.55, 5.153, 11.254], [5.804, 9.42, 7.448], [3.628, 1.869, 13.832], [7.35, 5.47, 11.987], [8.168, 1.87, 6.999], [10.469, 1.532, 9.519], [9.794, 10.191, 6.876], [8.317, 9.453, 11.519], [3.122, 0.616, 11.882], [1.693, 10.237, 13.935], [0.265, 6.257, 5.755], [1.03, 7.616, 7.828], [5.348, 8.243, 6.38], [2.071, 10.156, 7.298], [5.714, 8.797, 8.952], [7.937, 3.423, 7.372], [10.075, 2.732, 10.503], [8.584, 0.428, 7.622], [2.485, 0.06, 10.495], [4.637, 4.212, 10.48], [1.38, 7.723, 11.357], [6.418, 3.913, 7.195], [10.377, 4.962, 6.662], [2.784, 7.264, 5.77], [4.504, 7.503, 10.793], [8.683, 4.713, 11.362], [7.628, 2.319, 11.269], [5.882, 2.975, 13.275], [0.256, 6.779, 8.993], [2.264, 1.069, 13.288], [9.462, 7.612, 9.593], [2.973, 2.084, 7.074], [10.389, 8.02, 11.963], [0.846, 8.879, 5.428], [7.355, 5.421, 13.566], [8.918, 4.305, 6.417], [4.697, 2.002, 12.57], [3.617, 0.271, 24.508], [10.236, 7.268, 23.044], [6.103, 2.019, 22.744], [8.712, 5.661, 20.402], [6.1, 5.518, 22.752], [4.738, 7.235, 20.91], [7.362, 8.978, 18.864], [5.998, 0.073, 17.162], [7.088, 5.296, 19.196], [1.866, 10.354, 17.285], [0.851, 9.017, 22.752], [9.507, 3.776, 20.788], [0.849, 5.519, 22.758], [0.735, 7.116, 18.82], [2.263, 3.782, 20.803], [2.324, 2.019, 24.136], [6.043, 0.236, 19.269], [8.865, 3.768, 24.513], [8.826, 2.024, 22.549], [7.478, 7.316, 20.666], [10.07, 0.279, 20.871], [3.579, 2.026, 22.552], [7.546, 0.226, 20.645], [10.236, 3.769, 23.041], [3.237, 2.107, 20.433], [9.987, 3.797, 16.495], [0.983, 3.735, 17.808], [8.815, 1.886, 20.365], [6.101, 9.018, 22.749], [4.683, 9.208, 15.293], [7.176, 2.266, 19.193], [3.577, 9.017, 22.556], [3.614, 3.768, 24.511], [8.823, 5.518, 22.556], [2.322, 5.517, 24.141], [3.48, 9.036, 20.522], [6.037, 7.651, 17.052], [8.731, 9.005, 20.397], [2.322, 9.017, 24.14], [0.829, 0.328, 18.853], [8.865, 0.271, 24.503], [8.864, 7.268, 24.514], [7.572, 9.017, 24.137], [2.291, 7.453, 20.139], [10.24, 0.269, 23.036], [6.424, 3.767, 24.562], [3.574, 5.518, 22.554], [7.573, 2.019, 24.133], [3.614, 7.268, 24.509], [4.989, 0.269, 23.038], [6.426, 0.27, 24.562], [1.174, 3.767, 24.568], [3.24, 5.464, 20.359], [7.571, 5.517, 24.139], [9.616, 5.974, 18.652], [5.755, 3.774, 18.896], [1.176, 0.27, 24.562], [1.174, 7.271, 24.572], [6.423, 7.269, 24.565], [4.582, 5.584, 18.826], [4.774, 0.267, 20.945], [2.262, 0.148, 20.309], [4.986, 3.768, 23.037], [8.826, 9.015, 22.554], [4.607, 1.895, 18.93], [4.784, 3.763, 20.813], [0.852, 2.02, 22.749], [4.986, 7.266, 23.038], [10.198, 9.016, 18.869], [5.995, 7.265, 19.216], [10.045, 7.252, 20.886], [2.221, 3.639, 16.322], [0.871, 7.347, 16.882], [7.315, 9.156, 15.284], [8.024, 2.069, 16.53], [0.649, 4.235, 14.367], [4.768, 9.026, 19.032], [9.929, 0.22, 12.772], [8.79, 7.608, 16.67], [6.213, 8.842, 13.067], [2.365, 7.128, 12.492], [9.815, 1.676, 18.582], [5.461, 5.336, 15.302], [1.912, 2.173, 18.738], [1.771, 5.33, 18.789], [3.646, 1.616, 16.721], [5.802, 3.464, 16.949], [2.391, 8.716, 15.664]]}, "structure_after_r2SCAN": {"cell_angstrom": [10.5, 10.5, 30.0], "elements": "Si Si O O Si O O Si O Si Si Si O O O O Si Si O O O O Si O O O O O Si O Si O O O O O Si O Si O Si O O O O O O O O O Si O Si Si Si Si O Si O O O O O Si Si O O O O O O Si O Hf O Hf O O O O O O O O O Hf O Hf Hf O O O O O O Hf Hf O Hf Hf O O O O O O Hf Hf O Hf Hf Hf O O Hf O Hf O O Hf O Hf O O Hf Hf O Hf O O O O O O Hf O O O O Hf O Hf O O O O Ba Ba O Sr Ba Sr O O Ba O O Sr O Sr", "tags": "0110000100011010001011010101101001010110101110000001011100011110110101012221211111212112122112121111211222211121222122222222121122211122112211111111111111111111", "positions_angstrom": [[4.136, 7.156, 6.627], [6.977, 1.724, 12.544], [4.255, 2.702, 11.065], [8.192, 3.64, 8.946], [0.783, 10.255, 6.279], [3.46, 0.611, 9.311], [5.888, 6.121, 8.846], [3.848, 6.572, 12.002], [10.328, 5.417, 8.224], [1.398, 2.364, 6.773], [1.23, 7.497, 6.198], [7.102, 9.053, 15.756], [7.681, 6.956, 11.323], [1.045, 3.868, 6.349], [2.146, 8.93, 10.6], [9.166, 0.664, 9.144], [3.33, 0.616, 7.704], [4.938, 7.411, 9.243], [4.678, 6.788, 13.312], [4.761, 0.127, 7.165], [5.754, 0.595, 12.122], [6.05, 4.752, 11.038], [5.347, 4.935, 7.824], [0.966, 1.724, 13.293], [4.253, 4.158, 8.733], [8.106, 1.301, 13.539], [7.31, 9.97, 7.38], [1.237, 6.519, 10.225], [8.905, 8.004, 10.987], [4.71, 5.647, 6.508], [8.573, 3.308, 10.478], [0.608, 2.029, 8.154], [0.932, 1.259, 5.644], [0.985, 0.601, 10.344], [3.703, 7.352, 8.186], [3.547, 5.127, 11.293], [5.804, 9.42, 7.448], [3.587, 1.621, 13.759], [7.333, 5.432, 11.919], [8.168, 1.87, 6.999], [10.469, 1.517, 9.53], [9.794, 10.191, 6.876], [8.353, 9.419, 11.376], [3.132, 0.584, 11.797], [1.838, 9.76, 13.621], [0.265, 6.257, 5.755], [1.03, 7.616, 7.828], [5.348, 8.243, 6.38], [2.071, 10.156, 7.298], [5.714, 8.797, 8.952], [7.937, 3.423, 7.372], [10.084, 2.725, 10.502], [8.584, 0.428, 7.622], [2.463, 0.008, 10.436], [4.607, 4.166, 10.477], [1.362, 7.702, 11.334], [6.418, 3.913, 7.195], [10.377, 4.962, 6.662], [2.784, 7.264, 5.77], [4.521, 7.475, 10.798], [8.652, 4.627, 11.377], [7.52, 2.258, 11.099], [5.778, 2.706, 13.139], [0.256, 6.779, 8.993], [2.22, 0.763, 13.276], [9.472, 7.63, 9.499], [2.973, 2.084, 7.074], [10.353, 7.917, 11.91], [0.846, 8.879, 5.428], [7.298, 5.515, 13.483], [8.918, 4.305, 6.417], [4.576, 1.754, 12.39], [4.744, 0.256, 23.843], [11.363, 7.253, 22.379], [7.23, 2.004, 22.079], [9.805, 5.646, 19.778], [7.227, 5.503, 22.086], [5.82, 7.217, 20.254], [8.426, 8.947, 18.337], [7.303, 0.01, 16.555], [8.172, 5.304, 18.571], [2.894, 10.375, 16.58], [1.978, 9.002, 22.087], [10.658, 3.779, 20.133], [1.976, 5.504, 22.092], [1.73, 7.109, 18.132], [3.39, 3.753, 20.152], [3.45, 2.004, 23.471], [7.182, 0.207, 18.649], [9.992, 3.752, 23.848], [9.953, 2.009, 21.884], [8.602, 7.291, 20.094], [11.208, 0.312, 20.186], [4.706, 2.011, 21.887], [8.702, 0.254, 19.994], [11.363, 3.754, 22.376], [4.367, 2.075, 19.778], [11.001, 3.967, 15.85], [1.96, 3.718, 17.267], [9.966, 1.905, 19.714], [7.228, 9.003, 22.084], [5.645, 9.184, 15.023], [8.336, 2.3, 18.541], [4.704, 9.002, 21.89], [4.741, 3.753, 23.846], [9.95, 5.503, 21.891], [3.449, 5.502, 23.476], [4.577, 9.01, 19.851], [7.165, 7.548, 16.53], [9.863, 9.002, 19.751], [3.449, 9.002, 23.474], [1.94, 0.358, 18.19], [9.992, 0.256, 23.838], [9.99, 7.253, 23.849], [8.698, 9.002, 23.472], [3.392, 7.462, 19.357], [11.366, 0.254, 22.371], [7.551, 3.752, 23.897], [4.701, 5.503, 21.889], [8.7, 2.004, 23.468], [4.741, 7.253, 23.844], [6.116, 0.254, 22.373], [7.553, 0.255, 23.897], [2.301, 3.752, 23.903], [4.296, 5.465, 19.706], [8.698, 5.502, 23.474], [10.662, 5.892, 17.994], [6.87, 3.742, 18.321], [2.303, 0.254, 23.897], [2.3, 7.256, 23.907], [7.55, 7.254, 23.9], [5.628, 5.525, 18.169], [5.892, 0.242, 20.291], [3.387, 0.129, 19.608], [6.112, 3.753, 22.372], [9.952, 9.0, 21.889], [5.761, 1.857, 18.282], [5.898, 3.733, 20.174], [1.978, 2.005, 22.084], [6.113, 7.251, 22.373], [11.345, 9.043, 18.262], [7.137, 7.265, 18.643], [11.162, 7.214, 20.199], [3.264, 3.733, 15.81], [1.772, 7.155, 16.177], [8.278, 8.877, 14.609], [9.024, 2.208, 15.9], [1.823, 4.116, 13.804], [5.868, 9.029, 18.368], [9.804, -0.352, 13.22], [9.582, 6.577, 15.786], [6.393, 8.707, 12.761], [2.334, 7.077, 12.452], [11.011, 1.83, 17.907], [5.522, 5.431, 15.447], [3.071, 2.176, 18.077], [2.786, 5.299, 18.197], [4.725, 1.535, 16.101], [6.857, 3.536, 16.364], [3.269, 8.564, 15.094]]}, "run_times": ["melt and quench of 2 cells with the learned potential PET-MAD, 64 runs (160 atoms): 2,020 to 5,320 s each on 4 vCPUs (AMD EPYC, Intel Xeon).", "r²SCAN relaxation, 127 runs (160 atoms): 115 to 1,219 s each on 16 vCPUs (AMD EPYC, Intel Xeon).", "HSE06 single point, 4 runs (160 atoms): 393 to 486 s each on 16 vCPUs (AMD EPYC)."]}